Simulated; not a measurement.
{"formula": "AgPdP2O7", "space_group": "C2", "property": "effective masses", "method": {"name": "r²SCAN without spin–orbit coupling or phonons, as the bare bands' conductivity masses, averaged over each edge's carriers at 300 K", "program": "The DFT code and BoltzTraP2 26.3.1", "known_error": "We have no test on magnets, whose masses depend strongly on the functional."}, "notes": ["A carrier's mass is the harmonic mean over directions.", "The distance to the next band is the least at one k-point, among the states within 0.1 eV of the edge.", "The moments are held in their order, which a real crystal may have lost at 300 K. Another order, even of nearly the same energy, can halve or double a heavy mass.", "Values are capped at 50 mₑ. A heavier mass is only rough, and the interpolation's noise can make it far too light.", "The remaining notes are on the crystal's structure and ground state.", "r²SCAN can choose the wrong magnetic order, or give one to a crystal that really has none."], "caution": "Some of these results are doubtful; see the notes after them.", "values": {"electron_mass_mₑ": 2.8, "electron_masses_by_direction_mₑ": {"along b": 0.98, "at 10° from the normal to the bc plane": 22, "at 10° from c": "over 50"}, "electron_density_of_states_mass_mₑ": 8.5, "effective_density_of_conduction_states_at_300_K_per_cm3": 6.3e+20, "distance_to_the_next_conduction_band_of_its_spin_eV": 1.0, "hole_mass_mₑ": 2.2, "hole_masses_by_direction_mₑ": {"along b": 0.93, "at 21° from [101]": 3.9, "at 4° from [10−1]": 24}, "hole_density_of_states_mass_mₑ": 5.3, "effective_density_of_valence_states_at_300_K_per_cm3": 3e+20, "distance_to_the_next_valence_band_of_its_spin_eV": 0.31}, "structure": {"cell": {"a": 6.896, "b": 8.82, "c": 4.496, "beta": 104.25}, "sites": [["Ag", "2a", 0, 0, 0], ["Pd", "2a", 0, 0.3873, 0], ["P", "4c", 0.2039, 0.7105, 0.4167], ["O", "2b", 0, 0.7585, 0.5], ["O", "4c", 0.1361, 0.2023, 0.2756], ["O", "4c", 0.1861, 0.5582, 0.2613], ["O", "4c", 0.2418, 0.8448, 0.2242]], "relaxed_in": "r²SCAN", "starting_structure": "a calculated one from the Open Quantum Materials Database"}, "ground_state": {"method": "r²SCAN", "program": "dft", "energy_above_hull_meV_per_atom": 40, "magnetic_order": "antiferromagnetic"}, "notes_on_the_results": {"notes": ["Electrons: 0.98 mₑ along b, 22.4 at 10° from the normal to the bc plane and 64 at 10° from c, with a harmonic mean of 2.79. Their density-of-states mass, with all bands and valleys, is 8.55 mₑ. At the edge's own wavevector, the next band of its spin lies 1.15 eV higher. Among the states within 0.1 eV of the edge, that vertical distance falls to about 1.00 eV.", "The gap of these bands, 0.26 eV, is well under HSE06's, 0.86, but HSE06 can overstate the gaps of such compounds, so either may be the nearer.", "The real crystal may be a metal, without these band edges.", "The magnetic cell is twice as large as the crystal's primitive cell. That folds the bands, so the next band can be the same one, brought from another wavevector.", "The remaining notes are on the crystal's structure and ground state.", "Without a U, the gap in r²SCAN of a compound with moments on an open d shell can be several times too narrow."]}, "run_times": {"this_property": ["r²SCAN single point with band energies, 6 runs (22 atoms, 360 k-points, spin-polarised): from 45 s (bands at 1 k-point) to 1.9 min (bands at 295 k-points) on 16 vCPUs (AMD EPYC), summing to 8.8 min.", "BoltzTraP2, band interpolation and Boltzmann transport (22 atoms, 8 bands, 595 irreducible k-points): 10 s on 4 vCPUs (AMD EPYC).", "Together these used 2.4 vCPU-hours."]}}